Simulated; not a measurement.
{"formula": "TiIrSi", "space_group": "P-62m", "property": "plasma frequency and Fermi velocity", "method": {"name": "r²SCAN", "program": "The DFT code and BoltzTraP2 26.3.1", "known_error": "In our tests on 28 metals, its plasma frequencies missed the measured ones by 13% in the median and were mostly too high, most of all in the magnets Fe and FeSn, at 1.7 and 2.6 times the measured."}, "notes": ["BoltzTraP2 interpolated the bands from 144 irreducible k-points. The sums over the Fermi surface are at 300 K, without spin–orbit coupling. The plasma frequency is Drude's, unscreened. All electrons are taken to have one mean free path λ, which isn't calculated. Correlations that make electrons heavier are left out."], "caution": "The crystal's structure or ground state is in some doubt; see the notes after the results.", "structure": {"cell": {"a": 6.275, "c": 3.808}, "sites": [["Ti", "3f", 0.4262, 0, 0], ["Ir", "3g", 0.7474, 0, 0.5], ["Si", "1a", 0, 0, 0], ["Si", "2d", "1/3", "2/3", 0.5]], "relaxed_in": "r²SCAN", "starting_structure": "a calculated one from the Alexandria database"}, "values": {"plasma_frequency_eV": 2.34, "rms_fermi_velocity_1e5_m_per_s": 2.17, "resistivity_times_mean_free_path_1e-16_ohm_m2": 21.3, "lowest_plasma_frequency_eV": 1.93, "highest_plasma_frequency_eV": 2.99, "resistivity_times_mean_free_path_along_best_axis_1e-16_ohm_m2": 14.1, "resistivity_times_mean_free_path_along_worst_axis_1e-16_ohm_m2": 28.7}, "ground_state": {"method": "r²SCAN", "program": "dft", "energy_above_hull_meV_per_atom": 28, "magnetic_order": "none"}, "notes_on_the_results": {"notes": ["The plasma frequency is 1.93 eV in the ab plane and 2.99 along c, with a root mean square of 2.34. On their own k-mesh, these sums have 0.64 states per eV and atom at the Fermi level.", "The resistivity times λ is 28.7 × 10⁻¹⁶ Ω m² in the ab plane and 14.1 along c, with a harmonic mean of 21.3.", "The remaining notes are on the crystal's structure and ground state.", "The crystal lies 28 meV per atom above another structure of this formula, one from the Materials Project in space group Pnma."]}, "run_times": {"this_property": ["r²SCAN single point with band energies, 2 runs (9 atoms, 490 k-points): 21 s (bands at 70 k-points) and 25 s (bands at 144 k-points) on 4 vCPUs (AMD EPYC).", "r²SCAN single point with band energies (9 atoms, 490 k-points, bands at 320 k-points): 15 s on 16 vCPUs (AMD EPYC).", "BoltzTraP2, band interpolation and Boltzmann transport, 2 runs (9 atoms, 7 bands): 3 s (70 irreducible k-points) and 4 s (144 irreducible k-points) on 4 vCPUs (Intel Xeon).", "Together these used 7.5 vCPU-minutes."]}}